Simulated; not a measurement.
{"formula": "Sc3Ag2Ga", "space_group": "P4/mmm", "property": "plasma frequency and Fermi velocity", "method": {"name": "r²SCAN", "program": "The DFT code and BoltzTraP2 26.3.1", "known_error": "In our tests on 28 metals, its plasma frequencies missed the measured ones by 13% in the median and were mostly too high, most of all in the magnets Fe and FeSn, at 1.7 and 2.6 times the measured."}, "notes": ["BoltzTraP2 interpolated the bands from 424 irreducible k-points. The sums over the Fermi surface are at 300 K, without spin–orbit coupling. The plasma frequency is Drude's, unscreened. All electrons are taken to have one mean free path λ, which isn't calculated. Correlations that make electrons heavier are left out."], "structure": {"cell": {"a": 3.38, "c": 10.241}, "sites": [["Sc", "1a", 0, 0, 0], ["Sc", "2g", 0, 0, 0.3386], ["Ag", "2h", 0.5, 0.5, 0.1725], ["Ga", "1d", 0.5, 0.5, 0.5]], "relaxed_in": "r²SCAN", "starting_structure": "a calculated one from the Alexandria database"}, "values": {"plasma_frequency_eV": 3.86, "rms_fermi_velocity_1e5_m_per_s": 4.26, "resistivity_times_mean_free_path_1e-16_ohm_m2": 15.0, "lowest_plasma_frequency_eV": 3.23, "highest_plasma_frequency_eV": 4.14, "resistivity_times_mean_free_path_along_best_axis_1e-16_ohm_m2": 13.5, "resistivity_times_mean_free_path_along_worst_axis_1e-16_ohm_m2": 19.2}, "ground_state": {"method": "r²SCAN", "program": "dft", "energy_above_hull_meV_per_atom": 21, "magnetic_order": "none"}, "notes_on_the_results": {"notes": ["The plasma frequency is 4.14 eV in the ab plane and 3.23 along c, with a root mean square of 3.86. On their own k-mesh, these sums have 0.61 states per eV and atom at the Fermi level.", "The resistivity times λ is 13.5 × 10⁻¹⁶ Ω m² in the ab plane and 19.2 along c, with a harmonic mean of 15.0."]}, "run_times": {"this_property": ["r²SCAN single point with band energies, 2 runs (6 atoms, 384 k-points): 12 s (bands at 72 k-points) and 12 s (bands at 180 k-points) on 4 vCPUs (AMD EPYC).", "r²SCAN single point with band energies, 3 runs (6 atoms, 384 k-points): from 8 s to 12 s (both of those: bands at 320 k-points) on 16 vCPUs (AMD EPYC), summing to 29 s.", "BoltzTraP2, band interpolation and Boltzmann transport, 3 runs (6 atoms, 6 bands): from 9 s (72 irreducible k-points) to 10 s (424 irreducible k-points) on 4 vCPUs (AMD EPYC), summing to 29 s.", "Together these used 11 vCPU-minutes."]}}